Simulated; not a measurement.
{"formula": "KUSe3S", "space_group": "P2_1/m", "property": "magnetic ground state among collinear orders", "method": {"name": "r²SCAN+rVV10", "program": "dft", "known_error": "On compounds of Ce, Yb and the actinides in our tests, it told rightly whether a magnet has a net moment or is an antiferromagnet in 29 of 41, and gave moments to 30 of 43 that have no magnetic order. Its competing phases and elements may have used any of our builds. Put on one zero, their energies agreed within 0.13 meV per atom in nine of ten, but about one magnetic run in fifty ended in another state."}, "notes": ["The moments are spins alone, and a site's is that within a sphere whose radius is about 0.4 of its atom's shortest bond.", "A label such as Se3 counts that element's sites, in the structure's order.", "The values with spin–orbit coupling rest on a further run, with no atom moved and the spins started along c. All the others leave it out. A small change in an actinide's spin doesn't show that the coupling matters little.", "A partly filled 5f shell has several states in r²SCAN, and a calculation can end in one that is up to 0.1 eV per atom above the lowest, with another gap and another ranking of the magnetic orders.", "The moments on uranium are the spins alone, without the orbital moment, which opposes the spin and is usually as large or larger. The real moments on uranium, and their order, may be quite different, or they may vanish.", "r²SCAN puts the filled 5f levels of uranium too high and the empty ones too low, so the real gap may be much wider than r²SCAN's.", "With spin–orbit coupling a gap in r²SCAN+rVV10 is usually too narrow, so it needn't be nearer the real one than the gap without."], "caution": "Some of these results are doubtful; see the notes after them.", "values": {"magnetic_order": "antiferromagnetic", "kind_of_order_is_decided_in_this_method": true, "net_moment_μB_per_formula_unit": 0.0, "site_moments_μB": {"U": [1.31, -1.31], "Se3": [0.18, -0.18]}, "with_spin_orbit": {"sizes_of_spin_moments_μB": {"U": 1.17, "Se": {"from": 0.0, "to": 0.15}}}, "without_it_on_the_same_k_points": {"sizes_of_spin_moments_μB": {"U": 1.31, "Se": {"from": 0.0, "to": 0.18}}}, "list_of_orders": [{"order": "the ground state's order (spins opposed in all of the U–U pairs at 4.03 Å, half at 4.51 Å, half at 7.16 Å and half at 7.66 Å)", "energy_meV_per_magnetic_atom": -16.5}, {"order": "spins opposed in none of the U–U pairs at 4.03 Å, none at 4.51 Å, all at 7.16 Å and none at 7.66 Å", "energy_meV_per_magnetic_atom": -6.4}, {"order": "spins opposed in none of the U–U pairs at 4.03 Å, none at 4.51 Å, none at 7.16 Å and all at 7.66 Å", "energy_meV_per_magnetic_atom": -6.2}, {"order": "spins opposed in none of the U–U pairs at 4.03 Å, all at 4.51 Å, all at 7.16 Å and all at 7.66 Å", "energy_meV_per_magnetic_atom": -0.1}, {"order": "parallel spins", "energy_meV_per_magnetic_atom": 0}]}, "structure": {"cell": {"a": 8.361, "b": 4.035, "c": 10.166, "beta": 108.66}, "sites": [["K", "2e", 0.2384, 0.25, 0.3019], ["U", "2e", 0.6846, 0.25, 0.1849], ["Se", "2e", 0.0905, 0.25, 0.8921], ["Se", "2e", 0.5708, 0.25, 0.8806], ["Se", "2e", 0.6509, 0.25, 0.4312], ["S", "2e", 0.1043, 0.25, 0.677]], "relaxed_in": "r²SCAN+rVV10", "starting_structure": "a calculated one from the Alexandria database"}, "ground_state": {"method": "r²SCAN+rVV10", "program": "dft", "energy_above_hull_meV_per_atom": 77}, "notes_on_the_results": {"notes": ["By their coarse meshes of k-points, the list's energies can be several meV off.", "Spins are opposed in all of the U–U pairs at 4.03 Å and in half at 4.51 Å. The spins form (010) layers 2.0 Å apart, two up and two down.", "This is the lowest state found from ten collinear starts. The list's distances and energies, per U, are from rougher runs with fewer k-points, on the structure relaxed from parallel spins. With the full k-points, and relaxed only where that promised a gain, this state lies 15.4 meV per U below parallel spins. Relaxing this order promised next to no gain, so its structure is the one to which the parallel start relaxed. The list leaves out further states, from −0.1 up.", "The ground state's band edges weren't searched for again with spin–orbit coupling, so its gap with that may be too wide."]}}